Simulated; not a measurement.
{"formula": "CeCoGeH", "space_group": "P4/nmm", "property": "a calculation that gave no result", "of": {"calculation": "the spins' linear response", "settings": {"transition": "Curie", "functional": "r2SCAN"}}, "method": {"name": "the spins' linear response, for the crystal as relaxed in r²SCAN", "program": "dft"}, "notes": ["The remaining notes are on the crystal's structure and ground state.", "r²SCAN leaves the 4f electron of trivalent Ce at the Fermi level, which can make an insulator a metal. A partly filled 4f shell has several states in r²SCAN, and a calculation can end in one that is up to 0.1 eV per atom above the lowest.", "r²SCAN can give a metal moments that are too large, or that the real one lacks, and can choose the wrong order.", "r²SCAN puts the magnetic metals Cr, Fe and Co too low in energy beside many of their compounds, so this crystal's energy above the hull may be too high."], "caution": "The crystal's structure or ground state is in some doubt; see the notes after the results.", "structure": {"origin_choice": 2, "cell": {"a": 4.034, "c": 7.552}, "sites": [["Ce", "2c", 0.25, 0.25, 0.3263], ["Co", "2a", 0.75, 0.25, 0], ["Ge", "2c", 0.25, 0.25, 0.8325], ["H", "2b", 0.75, 0.25, 0.5]], "relaxed_in": "r²SCAN", "starting_structure": "a measured one from the Crystallography Open Database"}, "ground_state": {"method": "r²SCAN", "program": "dft", "energy_above_hull_meV_per_atom": 2, "magnetic_order": "ferrimagnetic", "kind_of_order_is_decided_in_this_method": false}, "notes_on_the_results": {"notes": ["The calculation in r²SCAN gave no ordering temperature. The response couldn't be completed, as happens where a moment dies on the finer mesh or the state is unstable, so there are no values.", "The remaining notes are on the crystal's structure and ground state.", "The magnetic order is undecided, since the lowest states are too close to rank with confidence.", "In its magnetic order, a distortion shifts atoms by up to 0.01 Å, which is averaged out in the structure that is given."]}, "run_times": {"this_calculation": ["r²SCAN single point (8 atoms, 144 k-points, spin-polarised, light settings): 1.7 min on 4 vCPUs (AMD EPYC).", "r²SCAN single point with exchange couplings, stopped by an error (8 atoms, 768 k-points, spin-polarised): 9.1 min on 16 vCPUs (AMD EPYC).", "Together these used 2.5 vCPU-hours."]}}